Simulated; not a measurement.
{"property": "how strain changes a hop's barrier", "host": "fcc Rh", "formula": "Rh", "defect": "Cr on a site of Rh paired with a vacancy of Rh", "symbol": "Cr_Rh–v_Rh", "method": "Plane-wave PAW DFT, in a supercell of 108 sites with 4×4×4 k-points, Methfessel–Paxton smearing of 0.2 eV and the defect's own symmetry, at 0 K and without vibrations, dispersion or spin–orbit coupling. The starts are the lowest form and the highest saddle of the lowest path for long-range travel that a search with elastic bands had found in r²SCAN, without strain and with an older build. That path keeps the vacancy within 3.9 Å of the guest. PBEsol relaxed the atoms to 0.005 eV/Å without strain, and to 0.01 at each strain of the series. The saddle, to twice those forces, came from a minimum-mode search on 2×2×2 k-points that tested its curvature and order once but not its ends, and was mostly followed by relaxations across that mode and our own Newton steps along it. r²SCAN and RPBE each moved the atoms again, without strain. Each method has its own lattice and elastic constants, and its cutoff's middle is 390 eV in PBEsol, 570 eV in r²SCAN and 390 eV in RPBE. Each relaxed cell was searched for lower electronic states of that symmetry. A strained one starts from the unstrained structure and magnetic order, so another form may come lower under strain. Dipoles come from the stress less the perfect supercell's, averaged over the defect's own symmetry.", "known_error": "This kind missed its check against measurements. The main methods missed five measured migration volumes, all small and four of them in metals, by 93% of their mean size on average, and one in its sign. PBEsol came within 15% on average of ten activation volumes of diffusion in Cu, Ag, Au and Al, but those are mostly the vacancy's formation. Five interstitials' anisotropies at rest in bcc metals came within 4% on average, though four were measured only as one range. No compound or saddle's anisotropy was checked. The k-mesh suits the barrier and the migration volume, in which its error mostly cancels, but is coarse for each state's own relaxation volume and dipole. ", "definitions": "Strain and stress are positive in tension. The conventional cell's a lies along x and its b in the plane of x and y, and tensors are listed as xx, yy, zz, yz, xz and xy. The elastic dipole is minus the formation energy's slope in the strain, with the atoms' chemical potentials fixed. The relaxation volume is that energy's slope in the pressure, where 1 Å³ is 6.24 meV/GPa. It's the crystal's change of volume at a fixed number of sites. An atom's listed neighbours are only its nearest, and may leave out bonds that are over about a tenth longer. So these volumes and the series leave out the new site that a vacancy's atom may take elsewhere, which its formation volume and enthalpy would include. The barrier is the saddle's energy over the lowest form's, which needn't lie beside it, and leaves out the defect's formation. The migration dipole is the saddle's less the mean over the lowest form's orientations, and a positive migration volume means that pressure raises the barrier. Under biaxial strain the crystal is a film on the named plane with a free face, and under uniaxial stress a bar along the named direction with free sides, both by linear elasticity. Slopes are for the printed orientation under each equivalent plane or direction. The series takes at each sign the one that lowers the energy most, as if the defect could turn, and does so for the form and the saddle separately, so it gives the easiest copy of this hop, which needn't be enough for long-range travel. The barrier's slopes hold only while a strain splits the lowest form's orientations by less than kT.", "notes": ["At a volume change of -1.5% in PBEsol, the lowest form may have changed its form, as its spin moved.", "At a biaxial strain of -2% in PBEsol, the lowest form may have changed its form, as its spin moved.", "At a biaxial strain of -1% in PBEsol, the lowest form may have changed its form, as its spin moved.", "At a biaxial strain of +2% in PBEsol, the lowest form may have changed its form, as its spin moved."], "host_crystal": {"space_group": "Fm-3m", "a_b_c_Å": {"PBEsol": [3.78, 3.78, 3.78], "r²SCAN": [3.8, 3.8, 3.8], "RPBE": [3.853, 3.853, 3.853]}, "volume_per_atom_Å3": {"PBEsol": 13.5, "r²SCAN": 13.72, "RPBE": 14.3}, "bulk_modulus_GPa": {"PBEsol": 296, "r²SCAN": 282, "RPBE": 239}, "elastic_constants_in_PBEsol_GPa": {"C11": 473, "C12": 208, "C44": 214}}, "lowest_form": {"structure_in_PBEsol": {"point_group_within_0.04_Å": "mm2", "in_words": "One Cr has 11 Rh at 2.60 to 2.64 Å, and lies on a site of Rh, which in the perfect crystal has 12 neighbours at a mean 2.67 Å. A site of Rh, which in the perfect crystal has 12 neighbours at a mean 2.67 Å, is empty, with 11 Rh at 2.60 to 2.65 Å and 1 Cr at 2.67 Å from its middle. The largest moments, in μB, are 0.99 on Cr.", "nearest_atoms_Å": ["Cr -0.94 -0.94 0.00", "Rh 0.92 -0.91 1.82", "Rh -0.91 0.92 1.82", "Rh 0.92 -0.91 -1.82", "Rh -0.91 0.92 -1.82", "Rh -2.80 0.92 0.00", "Rh 0.92 -2.80 0.00", "Rh -2.80 -2.80 0.00", "Rh -0.92 2.81 0.00", "Rh -2.81 -0.94 1.87", "Rh 0.94 2.81 1.86", "Rh 2.81 -0.92 0.00", "Rh 2.81 0.94 1.86", "Rh -0.94 -2.81 1.87", "Rh -2.81 -0.94 -1.87", "Rh 0.94 2.81 -1.86", "Rh 2.81 0.94 -1.86", "Rh -0.94 -2.81 -1.87", "Rh 2.81 2.81 0.00"]}, "change_in_the_cell's_moment_μB": {"PBEsol": 0.5, "r²SCAN": 0.5, "RPBE": 0.8}, "guest's_moment_μB": {"PBEsol": 1.0, "r²SCAN": 2.6, "RPBE": 2.0}, "Bader_charges_and_volumes_in_PBEsol": "Cr +0.90 e and 10.0 Å³", "elastic_dipole_eV": {"PBEsol": [-11.9, -11.9, -13.0, 0.0, 0.0, 0.1], "r²SCAN": [-9.4, -9.4, -9.3, 0.0, 0.0, 0.0], "RPBE": [-9.0, -9.0, -9.4, 0.0, 0.0, 0.1]}, "relaxation_volume_Å3": {"PBEsol": -6.6, "r²SCAN": -5.3, "RPBE": -6.1}}, "saddle": {"structure_in_PBEsol": {"point_group_within_0.04_Å": "m", "in_words": "One Cr has 1 Rh at 2.27 Å and 7 Rh at 2.48 to 2.62 Å, and lies 0.22 Å from a site of Rh, which in the perfect crystal has 12 neighbours at a mean 2.67 Å. One Rh lies between the sites, with 1 Cr at 2.27 Å and 5 Rh at 2.45 to 2.72 Å. A site of Rh, which in the perfect crystal has 12 neighbours at a mean 2.67 Å, is empty, with 10 Rh at 2.60 to 2.79 Å and 1 Cr at 2.85 Å from its middle. A second has the same distances.", "nearest_atoms_Å": ["Cr -0.71 -1.53 -0.71", "Rh 0.13 0.41 0.13", "Rh 1.28 -1.43 1.28", "Rh -0.68 2.58 -0.68", "Rh -2.54 -3.20 -0.66", "Rh -0.66 -3.20 -2.54", "Rh 1.21 -3.19 -0.67", "Rh -0.67 -3.19 1.21", "Rh -2.52 -1.33 -2.52", "Rh -2.48 0.56 -0.62", "Rh -2.48 -1.29 1.20", "Rh 1.19 0.57 3.06", "Rh 1.20 -1.29 -2.48", "Rh 3.06 0.57 1.19", "Rh -0.62 0.56 -2.48", "Rh 1.23 2.50 1.23", "Rh -2.52 0.56 3.10", "Rh 3.10 0.56 -2.52", "Rh -0.66 -1.31 3.10", "Rh 3.10 -1.31 -0.66"]}, "change_in_the_cell's_moment_μB": {"PBEsol": 0.0, "r²SCAN": 0.4, "RPBE": 0.3}, "guest's_moment_μB": {"PBEsol": 0.0, "r²SCAN": 2.2, "RPBE": 0.8}, "Bader_charges_and_volumes_in_PBEsol": "Cr +0.89 e and 9.2 Å³; Rh -0.05 e and 16.5 Å³", "elastic_dipole_eV": {"PBEsol": [-11.1, -1.5, -11.1, -1.5, 0.3, -1.5], "r²SCAN": [-9.2, 1.0, -9.2, -1.0, -0.5, -1.0], "RPBE": [-8.8, -0.5, -8.8, -1.2, 0.2, -1.2]}, "relaxation_volume_Å3": {"PBEsol": -4.3, "r²SCAN": -3.3, "RPBE": -4.0}}, "hop": {"largest_moves_between_its_ends": "Rh by (1.8, 0.0, -1.8) Å", "barrier_eV": {"PBEsol": 1.63, "r²SCAN": 1.72, "RPBE": 1.47}, "migration_dipole_eV": {"PBEsol": [1.2, 10.7, 1.2, -1.5, 0.3, -1.5], "r²SCAN": [0.2, 10.4, 0.2, -1.0, -0.5, -1.0], "RPBE": [0.4, 8.6, 0.4, -1.2, 0.2, -1.2]}, "migration_volume_Å3": {"PBEsol": 2.4, "r²SCAN": 2.1, "RPBE": 2.1}, "slopes_of_the_barrier": {"meV_per_%_of_biaxial_strain": {"(1 1 1)": {"PBEsol": -91, "r²SCAN": -80, "RPBE": -68}, "(1 -1 -1), (1 1 -1)": {"PBEsol": -68, "r²SCAN": -47, "RPBE": -49}, "(1 -1 1)": {"PBEsol": -31, "r²SCAN": -37, "RPBE": -20}}, "meV_per_%_of_strain_under_uniaxial_stress": {"[1 0 0], [0 0 1]": {"PBEsol": 25, "r²SCAN": 30, "RPBE": 23}, "[0 1 0]": {"PBEsol": -100, "r²SCAN": -102, "RPBE": -84}}}, "classical_rates_with_an_assumed_prefactor_of_1e13_per_s": {"at_400_°C": {"log10_of_hops_per_s": {"PBEsol": 0.8, "r²SCAN": 0.1, "RPBE": 2.0}, "factor_at_1_GPa_of_pressure": {"PBEsol": 0.78, "r²SCAN": 0.8, "RPBE": 0.8}, "range_of_the_methods_in_decades": 1.9}}}, "agreement_of_the_methods": "Each of the defect's volumes and slopes has 3 methods. Of the 8 that aren't close to zero, they agree on every sign, and their range is a median 23% of the largest size.", "series_in_PBEsol": {"hydrostatic_pressure": {"volume_change_%": [-1.5, 0.0, 1.5], "pressure_GPa": [4.63, 0.0, -4.26], "lowest_form": {"mean_distance_from_Cr_to_its_11_nearest_Rh_Å": [2.608, 2.623, 2.638], "mean_distance_from_an_empty_site_of_Rh_to_its_neighbours_Å": [2.61, 2.627, 2.645]}, "saddle": {"mean_distance_from_Cr_to_its_5_nearest_Rh_Å": [2.455, 2.462, 2.468], "mean_distance_from_an_empty_site_of_Rh_to_its_neighbours_less_any_that_has_left_its_site_Å": [2.666, 2.682, 2.698]}, "barrier_eV": [1.693, 1.626, 1.561]}, "biaxial_strain_on_(1 1 1)_unless_another_is_named": {"strain_%": [-2.0, -1.0, 0.0, 1.0, 2.0], "stress_GPa": [-14.8, -6.96, 0.0, 6.14, 11.53], "volume_change_per_unit_strain": 1.47, "lowest_form": {"plane": ["(1 1 1)", "(1 1 1)", null, "(1 -1 -1)", "(1 -1 -1)"], "mean_distance_from_Cr_to_its_11_nearest_Rh_Å": [2.59, 2.607, 2.623, 2.636, 2.649], "mean_distance_from_an_empty_site_of_Rh_to_its_neighbours_Å": [2.596, 2.611, 2.627, 2.646, 2.665]}, "saddle": {"plane": ["(1 -1 1)", "(1 -1 1)", null, "(1 1 1)", "(1 1 1)"], "mean_distance_from_Cr_to_its_5_nearest_Rh_Å": [2.431, 2.447, 2.462, 2.46, 2.456], "mean_distance_from_an_empty_site_of_Rh_to_its_neighbours_less_any_that_has_left_its_site_Å": [2.654, 2.668, 2.682, 2.696, 2.712]}, "barrier_eV": [1.661, 1.65, 1.626, 1.53, 1.423]}, "uniaxial_stress_along_[1 0 0]_unless_another_is_named": {"strain_%": [-1.0, 0.0, 1.0], "stress_GPa": [-3.49, 0.0, 3.43], "volume_change_per_unit_strain": 0.39, "lowest_form": {"direction": ["[0 0 1]", null, "[1 0 0]"], "mean_distance_from_Cr_to_its_11_nearest_Rh_Å": [2.616, 2.623, 2.625], "mean_distance_from_an_empty_site_of_Rh_to_its_neighbours_Å": [2.622, 2.627, 2.631]}, "saddle": {"direction": ["[1 0 0]", null, "[0 1 0]"], "mean_distance_from_Cr_to_its_5_nearest_Rh_Å": [2.465, 2.462, 2.472], "mean_distance_from_an_empty_site_of_Rh_to_its_neighbours_less_any_that_has_left_its_site_Å": [2.678, 2.682, 2.686]}, "barrier_eV": [1.607, 1.626, 1.529]}}, "run_times": ["PBEsol relaxation and search for lower states of the perfect supercell, in the DFT code (108 atoms): 56 s on 32 vCPUs (AMD EPYC).", "PBEsol relaxation and search for lower states, in the DFT code (107 atoms): 542 s on 32 vCPUs (AMD EPYC).", "PBEsol relaxations and searches for lower states under strain of the perfect supercell, in the DFT code, 7 runs (108 atoms): 118 to 452 s each on 32 vCPUs (AMD EPYC).", "PBEsol relaxations and searches for lower states under strain, in the DFT code, 3 runs (107 atoms): 1,434 to 3,132 s each on 32 vCPUs (AMD EPYC).", "PBEsol saddle search, in the DFT code (107 atoms): 3,820 s on 32 vCPUs (Intel Xeon).", "PBEsol saddle search and search for lower states, in the DFT code (107 atoms): 1,673 s on 32 vCPUs (Intel Xeon).", "PBEsol saddle searches and searches for lower states under strain, in the DFT code, 3 runs (107 atoms): 1,553 to 4,970 s each on 32 vCPUs (AMD EPYC, AMD EPYC 9755, Intel Xeon).", "PBEsol saddle searches and searches for lower states under strain, in the DFT code, in which at least one calculation stopped for want of memory (107 atoms): 2,041 s on 32 vCPUs (AMD EPYC).", "r²SCAN relaxation and search for lower states of the perfect supercell, in the DFT code (108 atoms): 160 s on 32 vCPUs (AMD EPYC).", "r²SCAN relaxation and search for lower states, in the DFT code (107 atoms): 752 s on 32 vCPUs (AMD EPYC).", "r²SCAN saddle search and search for lower states, in the DFT code (107 atoms): 1,223 s on 32 vCPUs (AMD EPYC).", "RPBE relaxation and search for lower states of the perfect supercell, in the DFT code (108 atoms): 70 s on 32 vCPUs (AMD EPYC).", "RPBE relaxation and search for lower states, in the DFT code (107 atoms): 2,728 s on 32 vCPUs (Intel Xeon).", "RPBE saddle search and search for lower states, in the DFT code (107 atoms): 941 s on 32 vCPUs (AMD EPYC)."]}